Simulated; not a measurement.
{"formula": "Pd2TiTe3", "space_group": "P2_1/m", "property": "optical response and colour of a metal", "method": {"name": "r²SCAN+rVV10", "program": "dft", "known_error": "In our tests on 21 metals, its reflectance near 633 nm missed the measured one by 4 percentage points in the median, but by 19 to 28 in copper, TiN and AuAl₂, and in an earlier test by 38 in VN."}, "notes": ["The spectrum is that of independent particles, without local fields or spin–orbit coupling. The free electrons' damping isn't calculated, but taken as 0.1 eV. The transitions between bands are smeared by 0.1 eV, and their lifetimes, which would smooth peaks and dips, are left out.", "A reflectance is a flat surface's at normal incidence, and the colour is that of its mirror reflection in daylight. They and ε are means over polarisations. The film is free-standing and has that mean ε, and the sunlight is AM1.5G. The sphere is far smaller than the wavelength, and a value for a range is a mean over photon energy.", "Local fields would change ε most for light polarised perpendicular to its layers.", "The lowest plasmon is taken as the first energy at which ε₁ rises through zero with an ε₂ under 2, or under 5 if that zero is sharp. The strongest peak of energy loss can lie far higher. Over 8 eV ε₁ often grazes zero, so the plasmon can be many eV wide, and another zero could have counted. Its energy hasn't been tested against measurement."], "values": {"unscreened_plasma_energy_of_free_electrons_eV": 2.59, "least_unscreened_plasma_energy_over_polarisations_eV": 1.59, "polarisation_of_plasmon_and_onset": "in the direction in which the crystal conducts best", "lowest_plasmon_eV": 16.38, "interband_onset_eV": null, "reflectance_percent": {"450 nm": 47, "550 nm": 45, "633 nm": 43, "650 nm": 42}, "permittivity_at_633_nm": {"ε1": 7.9, "ε2": 14}, "interband_ε2": {"0.5 eV": 42, "0.75 eV": 22, "1 eV": 14, "1.25 eV": 10, "1.5 eV": 9.9, "2 eV": 14, "3 eV": 11, "5 eV": 6.4}, "colour_CIELAB": {"L*": 73, "a*": -1, "b*": -3, "C*": 3}, "sunlight_absorbed_by_an_opaque_piece_percent": 54, "daylight_through_a_10_nm_film_percent": 29, "width_of_hyperbolic_range_eV": 0.0, "absorption_of_a_small_sphere_in_water_um2_per_um3": {"400 to 700 nm": 15, "700 to 1350 nm": 7.8}, "mean_interband_ε2_from_800_to_2500_nm": 17}, "structure": {"cell": {"a": 7.431, "b": 3.873, "c": 11.336, "beta": 116.13}, "sites": [["Pd", "2e", 0.0197, 0.25, 0.4145], ["Pd", "2e", 0.1342, 0.25, 0.0691], ["Ti", "2e", 0.9908, 0.25, 0.794], ["Te", "2e", 0.2439, 0.25, 0.6801], ["Te", "2e", 0.3038, 0.25, 0.3307], ["Te", "2e", 0.7262, 0.25, 0.0273]], "relaxed_in": "r²SCAN+rVV10", "starting_structure": "a calculated one from the Alexandria database"}, "ground_state": {"method": "r²SCAN+rVV10", "program": "dft", "energy_above_hull_meV_per_atom": 55, "magnetic_order": "none"}, "notes_on_the_results": {"notes": ["The free electrons' plasma energy is 2.59 eV (3.6 along b, 2.1 at 11° from a and 1.6 at 37° from c). The plasmon is given for light polarised in the direction in which the crystal conducts best. That polarisation's ε₁ first rises through zero at 1.40 eV, but with an ε₂ of 9.6 that is too damped to count as a plasmon. The lowest zero that is sharp, or has little loss, is the plasmon at 16.38 eV.", "Up to 8 eV, the mean ε₂ of the transitions between bands has local peaks of 16 at 2.4 eV and 6.6 at 5.7 eV. For light polarised in the direction in which the crystal conducts best, the ε₂ of the transitions between bands is already over 1 at 0.3 eV, the lowest energy that is looked at, so no onset is given. A clear window, in which it stays under 1 just above the plasmon, is looked for only where the plasmon lies under 5 eV.", "At 633 nm, by axis, ε is 4.6 + 15i along b, 7.7 + 18i at 10° from c and 11 + 9.0i nearly perpendicular to the bc plane. Depending on the polarisation, the reflectance runs from 36 to 47%, a contrast of 11 points.", "Between 0.5 and 5 eV, a small sphere of it in water absorbs with its most prominent peak at 3.91 eV, where its cross-section for each volume is 57 μm² per μm³ and ε is −1.6 + 5.0i for the polarisation that absorbs most. The sphere's plasmon needs ε₁ near −3.5 and a small ε₂.", "From 2.49 eV to 4.16 eV, ε₁ is negative for one polarisation and positive for another, and that is the widest of several such stretches. But to count as hyperbolic it has to be larger in size than ε₂ in both, and no such range is 0.05 eV wide. Within that stretch it comes nearest at 2.90 eV, where ε is −5.0 + 12i at 4° from c and 4.8 + 11i nearly perpendicular to the bc plane."]}, "run_times": {"this_property": ["r²SCAN+rVV10 single point with independent-particle optics (12 atoms, 192 k-points, 210 bands, k·p interpolation between the k-points): 83 s on 16 vCPUs (AMD EPYC)."]}}